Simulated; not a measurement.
{"formula": "TaNbVO6", "space_group": "P-31c", "property": "altermagnetism and spin splitting", "method": {"name": "r²SCAN+U (U = 1 eV on V)", "program": "dft", "known_error": "Its classing of a given order agreed with a second analysis for all 137 antiferromagnets in our tests, so it is as sure as the calculated order and structure."}, "notes": ["The values leave out spin–orbit coupling.", "The remaining notes are on the crystal's structure and ground state.", "In our tests on oxides, the gap in r²SCAN with a U missed measured ones by 0.5 eV on average, and was about as often too wide as too narrow.", "r²SCAN+U can choose the wrong magnetic order, or give one to a crystal that really has none."], "values": {"is_altermagnet": false, "largest_spin_moment_within_a_sphere_μB": 2.02}, "structure": {"cell": {"a": 5.063, "c": 9.055}, "sites": [["Ta", "2c", "1/3", "2/3", 0.25], ["Nb", "2b", 0, 0, 0], ["V", "2d", "2/3", "1/3", 0.25], ["O", "12i", 0.0162, 0.3318, 0.1265]], "relaxed_in": "r²SCAN+U (U = 1 eV on V)", "starting_structure": "a calculated one from the Alexandria database"}, "ground_state": {"method": "r²SCAN+U", "program": "dft", "energy_above_hull_meV_per_atom": 39, "magnetic_order": "antiferromagnetic"}, "notes_on_the_results": {"notes": ["In the calculated order, spins are opposed in 2/3 of the V–V pairs at 5.06 Å and in 1/3 at 5.39 Å. The real crystal's pattern can be another.", "It isn't an altermagnet, since a translation takes one spin's atoms to the other's, which makes the two spins' bands the same at every k-point. None of the orders that were searched is one."]}}